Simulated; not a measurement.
{"formula": "CaP3O9", "space_group": "C222_1", "property": "relaxed structure and formation energy", "method": {"name": "r²SCAN", "program": "dft", "known_error": "On oxides and halides in our tests, it missed measured formation enthalpies by 0.07 eV per atom and volumes by 1% on average. Its competing phases and elements may have used any of our builds. Put on one zero, their energies agreed within 0.13 meV per atom in nine of ten, but about one magnetic run in fifty ended in another state."}, "notes": ["A learned potential took the relaxation's first steps, and DFT finished it. No distortion of lower symmetry was looked for, except any that an order of spins or orbitals brings, so the crystal may be unstable against one.", "The hull is built from a list of measured and predicted phases of these elements, in the same method. Most of those were relaxed by a learned potential and then loosely by DFT, which in a few left the potential's cell as it was.", "A label such as P1 counts that element's sites, in the structure's order.", "The formation energy is relative to fcc Ca, black P (measured enthalpies usually start from red P or else from white P, which lies higher) and O₂ molecules.", "Our list of phases has no other structure of this formula, so none was compared.", "By the formula's charges, its anions' p bands have holes, which r²SCAN tends to spread too far. A real crystal would probably trap those, on single anions or between two, and so have a wider gap.", "r²SCAN can choose the wrong magnetic order, or give one to a crystal that really has none."], "caution": "Some of these results are doubtful; see the notes after them.", "structure": {"cell": {"a": 8.605, "b": 11.116, "c": 7.277}, "sites": [["Ca", "4a", 0.1097, 0, 0], ["P", "4a", 0.7557, 0, 0], ["P", "8c", 0.0089, 0.3319, 0.4539], ["O", "4b", 0, 0.3821, 0.25], ["O", "8c", 0.0069, 0.1998, 0.0354], ["O", "8c", 0.1382, 0.3919, 0.9548], ["O", "8c", 0.1538, 0.3849, 0.5375], ["O", "8c", 0.1544, 0.0215, 0.6712]], "relaxed_in": "r²SCAN", "before_relaxation": {"source": "a calculated one from the Alexandria database", "space_group": "C222_1", "cell": {"a": 8.668, "b": 11.335, "c": 7.39}, "sites": [["Ca", "4a", 0.1166, 0, 0], ["P", "4a", 0.7547, 0, 0], ["P", "8c", 0.0082, 0.3287, 0.454], ["O", "4b", 0, 0.3758, 0.25], ["O", "8c", 0.0151, 0.1987, 0.0316], ["O", "8c", 0.1372, 0.3927, 0.9569], ["O", "8c", 0.1538, 0.3787, 0.5359], ["O", "8c", 0.1551, 0.0199, 0.6703]]}}, "values": {"formation_energy_eV_per_atom": -2.38, "energy_above_hull_meV_per_atom": 89, "cohesive_energy_eV_per_atom": 5.29, "band_gap_eV": 0.4, "gap_is_direct": true, "least_direct_gap_eV": 0.4, "density_g_per_cm3": 2.64, "volume_Å3_per_atom": 13.39, "magnetic_order": "ferromagnetic", "kind_of_order_is_decided_in_this_method": false, "net_moment_μB_per_formula_unit": 1.0, "dimensions_of_bonding": 3, "is_polar": false, "nearest_neighbours_Å": {"P–O": 1.48, "Ca–O": 2.4}, "neighbours": {"Ca": "8 O at 2.40 to 2.60 Å [distorted CaO₈ triangular dodecahedron]", "P1 and P2": "4 O at 1.48 to 1.60 Å", "O1 and O3": "2 P at 1.58 to 1.60 Å (137 to 139° apart)", "O2 and O4": "1 P at 1.48 to 1.51 Å and 1 Ca at 2.40 to 2.42 Å", "O5": "1 P at 1.49 Å and 2 Ca at 2.44 and 2.60 Å"}, "lowest_mixture_of_other_formulas": [{"formula": "CaP4O11", "space_group": "P2_1/c", "share_of_atoms": 0.615, "formation_energy_eV_per_atom": -2.48, "structure_is_from": "the Materials Project"}, {"formula": "CaP2O6", "space_group": "Cc", "share_of_atoms": 0.346, "formation_energy_eV_per_atom": -2.721}, {"formula": "O2", "space_group": "C2/m", "share_of_atoms": 0.038, "formation_energy_eV_per_atom": -0.028, "structure_is_from": "the Materials Project"}], "energy_above_that_mixture_meV_per_atom": 89}, "notes_on_the_results": {"notes": ["Through its 8 O, Ca shares edges with 2 Ca and 1 P, and corners with 6 P. Through its 4 O, P1 shares an edge with 1 Ca, and corners with 2 Ca and 2 P (P–O–P 137°). Through its 4 O, P2 shares corners with 2 Ca and 2 P (P–O–P 137 to 139°).", "The magnetic order is undecided, since the lowest states are too close to rank with confidence.", "The band gap is direct, at the zone-boundary point k = (0, 1, 0). Both edges of the gap belong to the minority spin. The conduction bands are as low at the zone-boundary point k = (0, 1, 0.5), to within 0.01 eV. Here k is in the reciprocal axes of the conventional cell."]}, "run_times": {"relaxation_and_ground_state": ["The learned potential PET-MAD, first guess at the structure, which DFT may not use (26 atoms): 14 s on 4 vCPUs (AMD EPYC).", "r²SCAN single point, 3 runs (26 atoms): from 24 s (36 k-points, spin-polarised, light settings) to 27 s (36 k-points, light settings) on 4 vCPUs, summing to 78 s.", "r²SCAN single point, 15 runs: from 7 s (26 atoms, 36 k-points, spin-polarised, light settings) to 32 s (26 atoms, 128 k-points, spin-polarised) on 16 vCPUs (AMD EPYC), summing to 4.2 min.", "r²SCAN relaxation, 3 runs (26 atoms): from 10 s (128 k-points, 2 steps) to 34 s (60 k-points, spin-polarised, 8 steps) on 16 vCPUs (AMD EPYC), summing to 63 s.", "r²SCAN single point with band energies, 2 runs (26 atoms, 128 k-points, spin-polarised): 26 s (bands at 10 k-points) and 54 s (bands at 84 k-points) on 16 vCPUs (AMD EPYC).", "Together these used 1.9 vCPU-hours."]}}